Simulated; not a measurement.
{"formula": "Ca2Pd5Cu2Ge", "space_group": "P4/mbm", "property": "relaxed structure and formation energy", "method": {"name": "r²SCAN", "program": "dft", "known_error": "On alloys and other crystals with few anions or none in our tests, it missed measured formation enthalpies by 0.05 eV per atom and volumes by 1.5% on average. Its competing phases and elements may have used any of our builds. Put on one zero, their energies agreed within 0.13 meV per atom in nine of ten, but about one magnetic run in fifty ended in another state."}, "notes": ["A learned potential took the relaxation's first steps, and DFT finished it. No distortion of lower symmetry was looked for, except any that an order of spins or orbitals brings, so the crystal may be unstable against one.", "The hull is built from a list of measured and predicted phases of these elements, in the same method. Most of those were relaxed by a learned potential and then loosely by DFT, which in a few left the potential's cell as it was.", "In our tests the cohesive energies of 22 transition metals missed by 0.4 eV per atom on average, and a compound carries its elements' errors in proportion.", "The states at the Fermi level are averaged over about 0.1 eV.", "A label such as Pd1 counts that element's sites, in the structure's order.", "The formation energy is relative to fcc Ca, fcc Pd (ferromagnetic in r²SCAN, unlike the real metal; the moments lower that metal by about 10 meV per Pd atom), fcc Cu and diamond Ge.", "Our list of phases has no other structure of this formula, so none was compared."], "structure": {"cell": {"a": 9.476, "c": 3.698}, "sites": [["Ca", "4g", 0.1732, 0.6732, 0], ["Pd", "2c", 0, 0.5, 0.5], ["Pd", "8j", 0.0638, 0.2007, 0.5], ["Cu", "4g", 0.373, 0.873, 0], ["Ge", "2a", 0, 0, 0]], "relaxed_in": "r²SCAN", "before_relaxation": {"source": "a calculated one from the Alexandria database", "space_group": "P4/mbm", "cell": {"a": 9.563, "c": 3.758}, "sites": [["Ca", "4g", 0.173, 0.673, 0], ["Pd", "2c", 0, 0.5, 0.5], ["Pd", "8j", 0.0644, 0.2003, 0.5], ["Cu", "4g", 0.3733, 0.8733, 0], ["Ge", "2a", 0, 0, 0]]}}, "values": {"formation_energy_eV_per_atom": -0.514, "energy_above_hull_meV_per_atom": 67, "cohesive_energy_eV_per_atom": 4.15, "band_gap_eV": 0.0, "states_at_fermi_level_per_eV_per_atom": 0.34, "unenhanced_sommerfeld_coefficient_mJ_per_K2_per_mol_of_atoms": 0.8, "density_g_per_cm3": 8.12, "volume_Å3_per_atom": 16.6, "magnetic_order": "none", "dimensions_of_bonding": 3, "is_polar": false, "nearest_neighbours_Å": {"Pd–Cu": 2.51, "Ca–Cu": 2.68, "Pd–Ge": 2.72}, "neighbours": {"Ca": "3 Cu (1 at 2.68 and 2 at 2.88 Å) and 10 Pd (2 at 2.97, 4 at 3.11 and 4 at 3.14 Å)", "Pd1": "4 Cu at 2.51 Å, 4 Pd at 2.90 Å and 4 Ca at 2.97 Å", "Pd2": "2 Cu at 2.54 Å, 2 Ge at 2.72 Å, 4 Pd (2 at 2.82, 1 at 2.90 and 1 at 3.16 Å) and 4 Ca (2 at 3.11 and 2 at 3.14 Å)", "Cu": "6 Pd (2 at 2.51 and 4 at 2.54 Å) and 3 Ca (1 at 2.68 and 2 at 2.88 Å)", "Ge": "8 Pd at 2.72 Å [distorted cube]"}, "shortest_distances_of_other_pairs_Å": {"Cu–Cu": 3.41, "Ca–Ge": 3.5, "Ca–Ca": 3.7, "Ge–Ge": 3.7, "Cu–Ge": 3.73}, "lowest_mixture_of_other_formulas": [{"formula": "Ca2Pd6Ge", "space_group": "R-3m", "share_of_atoms": 0.6, "formation_energy_eV_per_atom": -0.7, "structure_is_by_analogy": true}, {"formula": "Ca2Pd3Ge", "space_group": "R-3m", "share_of_atoms": 0.2, "formation_energy_eV_per_atom": -0.805, "structure_is_from": "the Materials Project"}, {"formula": "Cu", "share_of_atoms": 0.2}], "energy_above_that_mixture_meV_per_atom": 67}, "notes_on_the_results": {"notes": ["No lower state came from starting with parallel spins."]}, "run_times": {"relaxation_and_ground_state": ["The learned potential PET-MAD, first guess at the structure, which DFT may not use (20 atoms): 15 s on 4 vCPUs (AMD EPYC).", "r²SCAN single point, 2 runs (20 atoms): 28 s (108 k-points, light settings) and 30 s (24 k-points, spin-polarised) on 4 vCPUs (Intel Xeon).", "r²SCAN single point, 3 runs (20 atoms): from 13 s (256 k-points) to 24 s (108 k-points, spin-polarised, light settings) on 16 vCPUs (Intel Xeon), summing to 53 s.", "r²SCAN relaxation (20 atoms, 108 k-points, 5 steps): 17 s on 16 vCPUs (Intel Xeon).", "r²SCAN single point with band energies (20 atoms, 126 k-points, bands at 96 k-points): 30 s on 16 vCPUs (Intel Xeon).", "Together these used 32 vCPU-minutes."]}}